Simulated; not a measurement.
{"formula": "BaNiTeO6", "space_group": "P312", "property": "band gap under pressure", "method": {"name": "r²SCAN+U (U = 2.4 eV on Ni), from cells of slightly less and more volume with the shape and atoms relaxed, at 0 K", "program": "dft", "known_error": "In our tests of r²SCAN on nine mostly stiff crystals without moments, the gap's dE/d ln V was on average 1.0 eV from the measured one and its dE/dP 7 meV per GPa, though a soft crystal's error per GPa can be many times that."}, "notes": ["The slopes leave out spin–orbit coupling, which can change them.", "The remaining notes are on the crystal's structure and ground state.", "In a compound of low-spin Fe, Co or Ni without moments, the gap in r²SCAN+U can be too wide as well as too narrow."], "structure": {"cell": {"a": 5.041, "c": 5.86}, "sites": [["Ba", "1a", 0, 0, 0], ["Ni", "1d", "1/3", "2/3", 0.5], ["Te", "1f", "2/3", "1/3", 0.5], ["O", "6l", 0.0077, 0.3851, 0.6831]], "relaxed_in": "r²SCAN+U (U = 2.4 eV on Ni)", "starting_structure": "a calculated one from the Alexandria database"}, "values": {"gap_slope_with_pressure_meV_per_GPa": 16.6, "gap_slope_with_log_volume_eV": -1.7, "least_direct_gap_slope_with_log_volume_eV": -1.7, "hydrostatic_bulk_modulus_GPa": 103}, "ground_state": {"method": "r²SCAN+U", "program": "dft", "energy_above_hull_meV_per_atom": 14, "band_gap_eV": 1.89, "band_gap_with_spin_orbit_eV": 1.86, "magnetic_order": "none"}, "notes_on_the_results": {"notes": ["With 2% less and more volume (steps of 0.02 in ln V), and the shape and atoms relaxed, the pressure changes by +2.15 and −1.95 GPa, which is a bulk modulus of 103 GPa. Each 1% of volume changes a by 0.24% and c by 0.53%.", "The r²SCAN+U gap changes by +34 meV when squeezed and by −34 meV when stretched, so dE/d ln V is −1.70 eV and dE/dP is 16.6 meV per GPa.", "The gap stays direct, so the least direct gap has nearly the same slope."]}, "run_times": {"this_property": ["r²SCAN+U relaxation in a fixed cell, 5 runs (9 atoms, 448 k-points): from 9 s (2 steps) to 14 s (4 steps) on 16 vCPUs (AMD EPYC), summing to 62 s.", "r²SCAN+U single point with band energies, 3 runs (9 atoms, 448 k-points, bands at 42 k-points): 30 to 31 s each on 4 vCPUs (AMD EPYC), summing to 92 s.", "Together these used 23 vCPU-minutes."]}}